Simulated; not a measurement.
{"material": "Pb(001) on C(111) (diamond structure)", "family": "metal films on covalent crystals", "design": {"metal": "Pb(001)", "substrate": "diamond(111)"}, "interface": "Pb(001) on C(111) (diamond structure)", "metal_structure": "fcc", "model": "A clean film on a clean face, at 0 K. It is strained to a common cell with at least six of its atoms to a layer, and never to a smaller one or a multiple of that, even where the two lattices match, so it usually meets the face at many different sites. The work of adhesion is the work to part them, or twice the metal's surface energy if that is less. The contact angle follows from it by the Young–Dupré equation.", "method": "r²SCAN+rVV10 with PAW at 450 eV, in the DFT code. The learned potential PET-MAD searched for the face's reconstruction and the film's placing, and DFT relaxed the lowest that it found, with the ceramic's lower half held and the film's outer layers rigid. There is no dipole correction. The ceramic's surface energy is for a slab 32 Å thick, with four times the layers of the one under the film and all its atoms free, by r²SCAN+rVV10, with its own PAW datasets and a smooth cutoff centred on 450 eV, with a dipole correction and 0.05 eV of smearing. A slab half as thick gives the same within 1%. Each material's crystal, the ceramic's surface energy, the metal's and an insulator's band edges were calculated once beforehand, and aren't among this design's timed runs. The crystals and edges are from the DFT code, and a surface energy whose method isn't given above is from the DFT code.", "check_against_measurements": {"summary": "This method failed its check. The work of adhesion was compared with published wetting, mostly read at second hand. Nearly all is of liquid drops, whose works were divided by 0.78, the median ratio of the liquids' measured tensions to the calculated surface energies. On 27 pairs, changes were 0.65 J/m² off, where 0.45 was allowed and predicting none gives 0.61, and the values were 0.7 J/m² too high on average, perhaps because the measured faces were oxidised. Changes of metal on one crystal were 0.44 off, against 0.70, and changes of crystal 0.92, against 0.36. The angle was not scored, and the height and the barrier are unchecked. Only six of the listed crystals were compared, and no film of Sb, Bi or a compound.", "properties": {}}, "caution": "Some of these results are doubtful; see the notes after them.", "work_of_adhesion_J_per_m2": 0.44, "work_to_part_J_per_m2": 0.44, "work_to_part_before_sides_relax_J_per_m2": 0.46, "work_to_part_by_PET_MAD_J_per_m2": 0.15, "given_back_as_sides_relax_J_per_m2": {"film": 0.02, "ceramic": 0.01}, "contact_angle_degrees": 94, "metal_surface_energy_J_per_m2": 0.47, "ceramic_surface_energy_mean_of_both_faces_J_per_m2": 4.15, "first_layer_above_highest_ceramic_atom_angstrom": 2.95, "first_layer_to_nearest_ceramic_atom": {"Pb–C": {"least_angstrom": 3.03, "mean_angstrom": 3.21, "film_atoms": 6, "film_atoms_near_the_least": 4, "near_means_within_angstrom": 0.35}}, "in_the_top_angstrom_of_a_cell_of_the_bare_face": "4 C", "area_angstrom2": 76.7, "film_principal_strains": [0.0645, -0.0208], "angle_as_laid_between_film_shortest_in_plane_bond_and_face_shortest_repeat_degrees": 12.2, "k_mesh": [5, 2, 1], "electron_barrier_with_HSE06_edges_eV": 3.86, "ceramic_HSE06_gap_on_its_mesh_eV": 5.34, "barrier_range_over_the_middle_atoms_eV": 0.28, "barrier_definition": "The bulk's HSE06 conduction edge, lined up on the electrostatic potential at the slab's middle atoms, less the slab's r²SCAN+rVV10 Fermi level. The range is the span of those atoms' line-ups. That span is between single sites of a thin, relaxed slab, and isn't the mean's error. In 173 test designs the innermost atoms alone moved the mean by at most about 0.25 eV.", "bulk_HSE06_and_r2SCAN_edges_seconds_on_16_CPUs": 7, "structure_relaxed_by_PET_MAD": {"cell_angstrom": [[5.032, 0.0, 0.0], [-1.258, 15.252, 0.0], [0.0, 0.0, 28.398]], "elements": ["C", "C", "C", "C", "C", "C", "C", "C", "C", "C", "C", "C", "C", "C", "C", "C", "C", "C", "C", "C", "C", "C", "C", "C", "C", "C", "C", "C", "C", "C", "C", "C", "C", "C", "C", "C", "C", "C", "C", "C", "C", "C", "C", "C", "C", "C", "C", "C", "C", "C", "C", "C", "C", "C", "C", "C", "C", "C", "C", "C", "C", "C", "C", "C", "C", "C", "C", "C", "C", "C", "C", "C", "C", "C", "C", "C", "C", "C", "C", "C", "C", "C", "C", "C", "C", "C", "C", "C", "C", "C", "C", "C", "C", "C", "C", "C", "C", "C", "C", "C", "C", "C", "C", "C", "C", "C", "C", "C", "C", "C", "C", "C", "Pb", "Pb", "Pb", "Pb", "Pb", "Pb", "Pb", "Pb", "Pb", "Pb", "Pb", "Pb", "Pb", "Pb", "Pb", "Pb", "Pb", "Pb", "Pb", "Pb", "Pb", "Pb", "Pb", "Pb"], "positions_angstrom": [[3.088, 9.838, 5.502], [-0.686, 12.017, 5.502], [0.572, 14.196, 5.502], [3.088, 1.123, 5.502], [4.346, 3.302, 5.502], [0.572, 5.48, 5.502], [1.83, 7.659, 5.502], [0.668, 9.783, 6.195], [1.926, 11.962, 6.195], [3.184, 14.141, 6.195], [0.668, 1.068, 6.195], [1.926, 3.247, 6.195], [3.184, 5.425, 6.195], [-0.59, 7.604, 6.195], [1.863, 9.094, 5.5], [3.121, 11.272, 5.5], [-0.653, 13.451, 5.5], [1.863, 0.378, 5.5], [3.121, 2.557, 5.5], [4.379, 4.736, 5.5], [0.605, 6.915, 5.5], [4.274, 9.154, 6.2], [0.5, 11.333, 6.2], [1.758, 13.512, 6.2], [4.274, 0.439, 6.2], [0.5, 2.618, 6.2], [1.758, 4.796, 6.2], [3.016, 6.975, 6.2], [1.195, 9.478, 7.734], [2.453, 11.657, 7.734], [3.711, 13.836, 7.734], [1.195, 0.762, 7.734], [2.453, 2.941, 7.734], [3.711, 5.12, 7.734], [-0.063, 7.299, 7.734], [3.811, 9.421, 7.754], [0.037, 11.6, 7.754], [1.295, 13.778, 7.754], [3.811, 0.705, 7.754], [0.037, 2.884, 7.754], [1.295, 5.063, 7.754], [2.553, 7.242, 7.754], [-0.0, 8.715, 8.259], [1.258, 10.894, 8.259], [2.516, 13.073, 8.259], [0.0, 0.0, 8.259], [1.258, 2.179, 8.259], [2.516, 4.358, 8.259], [3.774, 6.537, 8.259], [2.516, 8.715, 8.259], [3.774, 10.894, 8.259], [-0.0, 13.073, 8.259], [2.516, 0.0, 8.259], [3.774, 2.179, 8.259], [-0.0, 4.358, 8.259], [1.258, 6.537, 8.259], [-0.003, 8.717, 9.911], [1.254, 10.896, 9.911], [2.513, 13.076, 9.911], [-0.002, 0.002, 9.911], [1.256, 2.18, 9.912], [2.514, 4.359, 9.911], [3.772, 6.538, 9.911], [2.508, 8.72, 9.744], [3.766, 10.899, 9.744], [-0.008, 13.078, 9.743], [2.508, 0.005, 9.743], [3.767, 2.183, 9.744], [-0.007, 4.362, 9.744], [1.25, 6.541, 9.743], [2.568, 10.138, 10.312], [3.825, 12.316, 10.312], [0.052, 14.495, 10.311], [2.57, 1.422, 10.313], [3.828, 3.6, 10.313], [0.053, 5.78, 10.312], [1.311, 7.959, 10.311], [-0.051, 10.197, 10.34], [1.207, 12.376, 10.337], [2.466, 14.555, 10.336], [-0.048, 1.481, 10.338], [1.21, 3.66, 10.337], [2.467, 5.839, 10.337], [3.724, 8.018, 10.339], [1.892, 10.522, 12.58], [3.153, 12.71, 12.575], [-0.616, 14.887, 12.589], [1.897, 1.812, 12.605], [3.15, 3.993, 12.581], [4.409, 6.168, 12.577], [0.639, 8.341, 12.576], [-0.535, 10.476, 11.864], [0.723, 12.656, 11.862], [1.979, 14.834, 11.865], [4.497, 1.762, 11.869], [0.723, 3.942, 11.866], [1.98, 6.12, 11.863], [3.24, 8.298, 11.866], [0.65, 9.791, 12.583], [1.902, 11.972, 12.589], [3.161, 14.146, 12.571], [0.65, 1.077, 12.573], [1.907, 3.266, 12.569], [3.165, 5.439, 12.565], [-0.605, 7.612, 12.572], [3.075, 9.844, 11.863], [-0.699, 12.025, 11.86], [0.559, 14.203, 11.857], [3.073, 1.132, 11.856], [4.333, 3.31, 11.858], [0.558, 5.488, 11.856], [1.818, 7.665, 11.858], [-0.178, 4.404, 15.438], [2.506, 1.863, 15.411], [-0.605, 9.44, 15.439], [2.092, 6.958, 15.46], [-1.035, 14.549, 15.423], [1.659, 12.033, 15.442], [2.331, 4.388, 17.751], [0.021, 1.845, 17.758], [1.868, 9.477, 17.768], [-0.419, 6.921, 17.759], [1.466, 14.566, 17.805], [-0.861, 12.007, 17.785], [-0.207, 4.41, 20.421], [2.518, 1.868, 20.421], [-0.626, 9.494, 20.421], [2.099, 6.952, 20.421], [-1.046, 14.578, 20.421], [1.68, 12.036, 20.421], [2.309, 4.41, 22.898], [0.003, 1.868, 22.898], [1.89, 9.494, 22.898], [-0.417, 6.952, 22.898], [1.47, 14.578, 22.898], [-0.836, 12.036, 22.898]]}, "structure_relaxed_by_DFT": {"cell_angstrom": [[5.032, 0.0, 0.0], [-1.258, 15.252, 0.0], [0.0, 0.0, 28.398]], "elements": ["C", "C", "C", "C", "C", "C", "C", "C", "C", "C", "C", "C", "C", "C", "C", "C", "C", "C", "C", "C", "C", "C", "C", "C", "C", "C", "C", "C", "C", "C", "C", "C", "C", "C", "C", "C", "C", "C", "C", "C", "C", "C", "C", "C", "C", "C", "C", "C", "C", "C", "C", "C", "C", "C", "C", "C", "C", "C", "C", "C", "C", "C", "C", "C", "C", "C", "C", "C", "C", "C", "C", "C", "C", "C", "C", "C", "C", "C", "C", "C", "C", "C", "C", "C", "C", "C", "C", "C", "C", "C", "C", "C", "C", "C", "C", "C", "C", "C", "C", "C", "C", "C", "C", "C", "C", "C", "C", "C", "C", "C", "C", "C", "Pb", "Pb", "Pb", "Pb", "Pb", "Pb", "Pb", "Pb", "Pb", "Pb", "Pb", "Pb", "Pb", "Pb", "Pb", "Pb", "Pb", "Pb", "Pb", "Pb", "Pb", "Pb", "Pb", "Pb"], "positions_angstrom": [[3.088, 9.838, 5.502], [-0.686, 12.017, 5.502], [0.572, 14.196, 5.502], [3.088, 1.123, 5.502], [4.346, 3.302, 5.502], [0.572, 5.48, 5.502], [1.83, 7.659, 5.502], [0.668, 9.783, 6.195], [1.926, 11.962, 6.195], [3.184, 14.141, 6.195], [0.668, 1.068, 6.195], [1.926, 3.247, 6.195], [3.184, 5.425, 6.195], [-0.59, 7.604, 6.195], [1.863, 9.094, 5.5], [3.121, 11.272, 5.5], [-0.653, 13.451, 5.5], [1.863, 0.378, 5.5], [3.121, 2.557, 5.5], [4.379, 4.736, 5.5], [0.605, 6.915, 5.5], [4.274, 9.154, 6.2], [0.5, 11.333, 6.2], [1.758, 13.512, 6.2], [4.274, 0.439, 6.2], [0.5, 2.618, 6.2], [1.758, 4.796, 6.2], [3.016, 6.975, 6.2], [1.195, 9.478, 7.734], [2.453, 11.657, 7.734], [3.711, 13.836, 7.734], [1.195, 0.762, 7.734], [2.453, 2.941, 7.734], [3.711, 5.12, 7.734], [-0.063, 7.299, 7.734], [3.811, 9.421, 7.754], [0.037, 11.6, 7.754], [1.295, 13.778, 7.754], [3.811, 0.705, 7.754], [0.037, 2.884, 7.754], [1.295, 5.063, 7.754], [2.553, 7.242, 7.754], [0.0, 8.715, 8.259], [1.258, 10.894, 8.259], [2.516, 13.073, 8.259], [0.0, 0.0, 8.259], [1.258, 2.179, 8.259], [2.516, 4.358, 8.259], [3.774, 6.537, 8.259], [2.516, 8.715, 8.259], [3.774, 10.894, 8.259], [-0.0, 13.073, 8.259], [2.516, 0.0, 8.259], [3.774, 2.179, 8.259], [0.0, 4.358, 8.259], [1.258, 6.537, 8.259], [-0.002, 8.717, 9.906], [1.256, 10.896, 9.907], [2.515, 13.075, 9.906], [-0.002, 0.002, 9.906], [1.257, 2.18, 9.907], [2.515, 4.359, 9.906], [3.772, 6.538, 9.906], [2.51, 8.72, 9.74], [3.768, 10.898, 9.74], [-0.006, 13.077, 9.74], [2.51, 0.005, 9.74], [3.768, 2.183, 9.74], [-0.006, 4.362, 9.74], [1.252, 6.54, 9.74], [2.573, 10.136, 10.315], [3.831, 12.314, 10.314], [0.057, 14.493, 10.315], [2.573, 1.421, 10.316], [3.832, 3.599, 10.315], [0.057, 5.778, 10.315], [1.315, 7.957, 10.314], [-0.051, 10.198, 10.34], [1.208, 12.376, 10.34], [2.466, 14.556, 10.338], [-0.051, 1.483, 10.339], [1.208, 3.661, 10.339], [2.466, 5.84, 10.338], [3.723, 8.019, 10.339], [1.892, 10.524, 12.565], [3.152, 12.711, 12.557], [-0.62, 14.89, 12.564], [1.896, 1.811, 12.582], [3.148, 3.993, 12.57], [4.408, 6.172, 12.565], [0.636, 8.344, 12.565], [-0.526, 10.472, 11.858], [0.732, 12.651, 11.858], [1.987, 14.832, 11.858], [4.504, 1.759, 11.86], [0.73, 3.938, 11.86], [1.988, 6.116, 11.858], [3.247, 8.294, 11.858], [0.662, 9.788, 12.576], [1.915, 11.969, 12.584], [3.174, 14.142, 12.561], [0.661, 1.072, 12.564], [1.92, 3.259, 12.569], [3.175, 5.435, 12.569], [-0.596, 7.607, 12.568], [3.082, 9.842, 11.852], [-0.691, 12.02, 11.851], [0.567, 14.2, 11.849], [3.081, 1.128, 11.85], [4.338, 3.306, 11.851], [0.565, 5.485, 11.85], [1.824, 7.662, 11.85], [-0.19, 4.368, 15.501], [2.604, 1.769, 15.553], [-0.671, 9.445, 15.512], [2.059, 6.935, 15.484], [-1.014, 14.493, 15.58], [1.523, 12.099, 15.582], [2.336, 4.386, 17.736], [0.083, 1.832, 17.807], [1.816, 9.471, 17.763], [-0.446, 6.912, 17.738], [1.483, 14.558, 17.935], [-0.94, 11.985, 17.865], [-0.219, 4.392, 20.335], [2.507, 1.85, 20.335], [-0.638, 9.476, 20.335], [2.088, 6.934, 20.335], [-1.057, 14.56, 20.335], [1.668, 12.018, 20.335], [2.297, 4.392, 22.812], [-0.009, 1.85, 22.812], [1.878, 9.476, 22.812], [-0.428, 6.934, 22.812], [1.459, 14.56, 22.812], [-0.848, 12.018, 22.812]]}, "notes_on_the_results": {"warnings": ["The film lies on a thinner slab than the surface energy is for, and wasn't tried on a thicker one."]}, "run_times": ["search of a film's placings with PET-MAD (136 atoms): 109 s on 16 vCPUs (AMD EPYC).", "r²SCAN+rVV10 relaxation of a slab, 5 runs (24 to 136 atoms): 46 to 209 s each on 16 vCPUs (Intel Xeon).", "r²SCAN+rVV10 levels of a slab (136 atoms): 95 s on 16 vCPUs (Intel Xeon)."]}